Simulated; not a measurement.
{"formula": "CsRb2GdF6", "space_group": "C2/m", "property": "relaxed structure and formation energy", "method": {"name": "r²SCAN", "program": "dft", "known_error": "On oxides and halides in our tests, it missed measured formation enthalpies by 0.07 eV per atom and volumes by 1% on average. Its competing phases and elements may have used any of our builds. Put on one zero, their energies agreed within 0.13 meV per atom in nine of ten, but about one magnetic run in fifty ended in another state."}, "notes": ["A learned potential took the relaxation's first steps, and DFT finished it. No distortion of lower symmetry was looked for, except any that an order of spins or orbitals brings, so the crystal may be unstable against one.", "The hull is built from a list of measured and predicted phases of these elements, in the same method. Most of those were relaxed by a learned potential and then loosely by DFT, which in a few left the potential's cell as it was.", "A label such as F1 counts that element's sites, in the structure's order.", "The formation energy is relative to bcc Cs, bcc Rb, ferromagnetic hcp Gd and F₂ molecules.", "Our list of phases has no other structure of this formula, so none was compared.", "The gap of a halide in r²SCAN is typically 25 to 35% too narrow, by our tests.", "r²SCAN can choose the wrong magnetic order, or give one to a crystal that really has none."], "caution": "Some of these results are doubtful; see the notes after them.", "structure": {"cell": {"a": 11.615, "b": 6.81, "c": 6.912, "beta": 123.04}, "sites": [["Cs", "2a", 0, 0, 0], ["Rb", "4i", 0.2452, 0, 0.7179], ["Gd", "2d", 0, 0.5, 0.5], ["F", "4i", 0.2993, 0, 0.1618], ["F", "8j", 0.081, 0.2732, 0.3735]], "relaxed_in": "r²SCAN", "before_relaxation": {"source": "a calculated one from the Alexandria database", "space_group": "C2/m", "cell": {"a": 11.848, "b": 6.951, "c": 6.951, "beta": 123.42}, "sites": [["Cs", "2a", 0, 0, 0], ["Rb", "4i", 0.2461, 0, 0.7159], ["Gd", "2d", 0, 0.5, 0.5], ["F", "4i", 0.2991, 0, 0.1612], ["F", "8j", 0.0787, 0.2753, 0.3713]]}}, "values": {"formation_energy_eV_per_atom": -3.492, "energy_above_hull_meV_per_atom": 38, "cohesive_energy_eV_per_atom": 4.64, "band_gap_eV": 5.9, "gap_is_direct": true, "least_direct_gap_eV": 5.9, "density_g_per_cm3": 4.17, "volume_Å3_per_atom": 22.92, "magnetic_order": "ferromagnetic", "kind_of_order_is_decided_in_this_method": false, "net_moment_μB_per_formula_unit": 7.0, "dimensions_of_bonding": 3, "is_polar": false, "nearest_neighbours_Å": {"Gd–F": 2.22, "Rb–F": 2.78, "Cs–F": 2.89}, "neighbours": {"Cs": "6 F (4 at 2.89 and 2 at 3.02 Å) [CsF₆ octahedron, angles 80 to 100°]", "Rb": "7 F (5 at 2.78 to 2.87 and 2 at 3.61 Å) [2 more F at 3.95 Å]", "Gd": "6 F (4 at 2.22 and 2 at 2.23 Å) [GdF₆ octahedron]", "F1": "1 Gd at 2.23 Å, 3 Rb (1 at 2.78 and 2 at 3.61 Å) and 1 Cs at 3.02 Å", "F2": "1 Gd at 2.22 Å, 2 Rb at 2.80 and 2.87 Å and 1 Cs at 2.89 Å"}, "shortest_distances_of_other_pairs_Å": {"Rb–Gd": 3.99}, "lowest_mixture_of_other_formulas": [{"formula": "Cs2RbGdF6", "space_group": "P2_1/c", "share_of_atoms": 0.5, "formation_energy_eV_per_atom": -3.528, "structure_is_by_analogy": true}, {"formula": "Rb2GdF5", "space_group": "Pnma", "share_of_atoms": 0.4, "formation_energy_eV_per_atom": -3.698, "structure_is_by_analogy": true}, {"formula": "RbF", "space_group": "Fm-3m", "share_of_atoms": 0.1, "formation_energy_eV_per_atom": -2.87, "structure_is_from": "the Materials Project"}], "energy_above_that_mixture_meV_per_atom": 38}, "notes_on_the_results": {"notes": ["The lowest orders that were compared lie within 1 meV per magnetic atom of each other, so in this method the crystal would order only below about 10 K, if at all, unless other pairs of spins couple more strongly.", "The magnetic order is undecided, since the lowest states are too close to rank with confidence.", "The band gap is direct, at Γ. Both edges of the gap belong to the majority spin. The valence bands are as high at the zone-boundary point k = (0.5, 0.5, −0.5), to within 0.01 eV. Here k is in the reciprocal axes of the conventional cell."]}, "run_times": {"relaxation_and_ground_state": ["The learned potential PET-OMat, first guess at the structure, which DFT may not use (10 atoms): 8 s on 4 vCPUs (AMD EPYC).", "r²SCAN single point, 7 runs (spin-polarised): from 12 s (10 atoms, 48 k-points, light settings) to 27 s (20 atoms, 24 k-points, light settings) on 4 vCPUs (Intel Xeon), summing to 2.3 min.", "r²SCAN single point, 5 runs (spin-polarised): from 6 s (10 atoms, 192 k-points) to 18 s (20 atoms, 96 k-points) on 16 vCPUs, summing to 56 s.", "r²SCAN relaxation (10 atoms, 48 k-points, spin-polarised, 5 steps): 11 s on 16 vCPUs (Intel Xeon).", "r²SCAN single point with band energies, 2 runs (10 atoms, 192 k-points, spin-polarised): 16 s (bands at 17 k-points) and 19 s (bands at 69 k-points) on 16 vCPUs (Intel Xeon).", "Together these used 37 vCPU-minutes."]}}